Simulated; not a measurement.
{"material": "amorphous Sc₂Ti₂O₇ on 4H-SiC", "family": "amorphous insulators on GaN and silicon carbide", "design": {"channel": "4H-SiC", "host": "Ti", "guest": "Sc", "share": 0.5, "nitrogen": 0}, "what": "one periodic stack of amorphous Sc₂Ti₂O₇ and 4H-SiC(0001), with two interfaces", "formula": "Sc18Ti18C120H24O75Si120", "method": "Quenched from the melt with the learned potential PET-MAD, and partly relaxed in r²SCAN with the channel's inner planes held. The barriers use this stack's line-up, HSE06 edges for the channel, and dielectric-dependent PBE0 edges for the vibrating glass. The channel is two mirrored halves, whose backs are capped with hydrogen and face each other across a gap.", "check_against_measurements": {"summary": "Barriers for holes were compared with 18 photoemission values from three groups, mostly of simple oxides on GaN. A change of insulator within one group's values was 0.63 eV off, against 1.03 eV for predicting no change, but among the metal oxides alone it was hardly better than predicting no change. Barriers for electrons failed the same check (1.6 eV off, no better than no change), and oxynitrides, the interface's own dipole and the other properties are unchecked.", "properties": {"barrier for holes": {"bar": "missed, with an error in a change of 0.63 eV, where 0.5 was allowed and predicting no change gives 1.03", "least_change_taken_as_resolved": "0.65 eV"}}, "failed": {"barrier for electrons": "an error in a change of 1.63 eV, against a bar of 0.50 and 1.60 for predicting no change"}}, "known_limit": "Against 12 measured cases on GaN and SiC, ten of this method's conduction edges were within about 0.8 eV, as often high as low. MgO's was about 3 eV too low, and that of an oxide of Al and Ti 1.5 eV too high. So a change in the barrier for electrons between insulators was no better than predicting none.", "caveats": ["By our own rule, a cell is partly crystallised if its cations' strongest Bragg peak is over half a perfect crystal's. Glassy ones have 0.15 to 0.4 of it, and some lie between.", "The hybrid's gaps of these glasses can miss those of real films by about 2 eV either way. Silica's is 9.9 eV against a measured 8.9 (Afanas'ev and Stesmans, 2000), and MgO's barriers on GaN are 2.3 eV for holes and 0.1 for electrons, against a measured 1.2 and 2.8 (Supardan and colleagues, 2019)."], "quench_ps": 13.8, "partly_crystallised": false, "strongest_bragg_peak_of_the_cations": 0.274, "barriers_ev": {"electrons": -0.213, "holes": 2.159}, "r2scan_gap_at_one_k_point_ev": 2.065, "largest_force_left_ev_angstrom": 0.084, "structure_from_learned_potential": {"lattice_angstrom": [[9.228, 5.328, 0.0], [-9.228, 5.328, 0.0], [0.0, 0.0, 43.259]], "sites_fractional": [["Si", 0.0008, 0.5114, 0.6322], ["Si", 0.1667, 0.838, 0.6332], ["Si", 0.0037, 0.0042, 0.6337], ["Si", 0.1716, 0.3432, 0.6345], ["Si", 0.3378, 0.6725, 0.6337], ["Si", 0.3379, 0.1711, 0.635], ["Si", 0.5029, 0.5089, 0.6351], ["Si", 0.6747, 0.8434, 0.6337], ["Si", 0.5039, 0.0086, 0.6352], ["Si", 0.6676, 0.3369, 0.6342], ["Si", 0.8355, 0.6735, 0.6329], ["Si", 0.8396, 0.1739, 0.6333], ["C", 0.1708, 0.6731, 0.619], ["C", 0.336, 0.0048, 0.6195], ["C", 0.1709, 0.1737, 0.6206], ["C", 0.3368, 0.5055, 0.619], ["C", 0.5044, 0.841, 0.6205], ["C", 0.5017, 0.3395, 0.6203], ["C", 0.6685, 0.6725, 0.6192], ["C", 0.8394, 0.0077, 0.6186], ["C", 0.6706, 0.1717, 0.6195], ["C", 0.832, 0.5045, 0.6187], ["C", 0.0013, 0.8379, 0.6181], ["C", 0.0045, 0.3428, 0.6195], ["Si", 0.1676, 0.6678, 0.5753], ["Si", 0.3338, 0.0009, 0.5757], ["Si", 0.1677, 0.168, 0.576], ["Si", 0.334, 0.5006, 0.5755], ["Si", 0.5007, 0.8349, 0.576], ["Si", 0.5, 0.3344, 0.576], ["Si", 0.6666, 0.6674, 0.5756], ["Si", 0.8343, 0.0011, 0.5753], ["Si", 0.6671, 0.1672, 0.5757], ["Si", 0.8326, 0.5004, 0.5752], ["Si", 0.0, 0.8342, 0.5751], ["Si", 0.0009, 0.3349, 0.5755], ["C", 0.1667, 0.5, 0.5609], ["C", 0.3333, 0.8333, 0.5609], ["C", 0.1667, 1.0, 0.5609], ["C", 0.3333, 0.3333, 0.5609], ["C", 0.5, 0.6667, 0.5609], ["C", 0.5, 0.1667, 0.5609], ["C", 0.6667, 0.5, 0.5609], ["C", 0.8333, 0.8333, 0.5609], ["C", 0.6667, 1.0, 0.5609], ["C", 0.8333, 0.3333, 0.5609], ["C", 0.0, 0.6667, 0.5609], ["C", 0.0, 0.1667, 0.5609], ["Si", 0.1667, 0.5, 0.5171], ["Si", 0.3333, 0.8333, 0.5171], ["Si", 0.1667, 1.0, 0.5171], ["Si", 0.3333, 0.3333, 0.5171], ["Si", 0.5, 0.6667, 0.5171], ["Si", 0.5, 0.1667, 0.5171], ["Si", 0.6667, 0.5, 0.5171], ["Si", 0.8333, 0.8333, 0.5171], ["Si", 0.6667, 1.0, 0.5171], ["Si", 0.8333, 0.3333, 0.5171], ["Si", 0.0, 0.6667, 0.5171], ["Si", 0.0, 0.1667, 0.5171], ["C", 0.1667, 0.6667, 0.5025], ["C", 0.3333, 0.0, 0.5025], ["C", 0.1667, 0.1667, 0.5025], ["C", 0.3333, 0.5, 0.5025], ["C", 0.5, 0.8333, 0.5025], ["C", 0.5, 0.3333, 0.5025], ["C", 0.6667, 0.6667, 0.5025], ["C", 0.8333, 0.0, 0.5025], ["C", 0.6667, 0.1667, 0.5025], ["C", 0.8333, 0.5, 0.5025], ["C", 0.0, 0.8333, 0.5025], ["C", 0.0, 0.3333, 0.5025], ["Si", 0.1667, 0.6667, 0.4589], ["Si", 0.3333, 0.0, 0.4589], ["Si", 0.1667, 0.1667, 0.4589], ["Si", 0.3333, 0.5, 0.4589], ["Si", 0.5, 0.8333, 0.4589], ["Si", 0.5, 0.3333, 0.4589], ["Si", 0.6667, 0.6667, 0.4589], ["Si", 0.8333, 0.0, 0.4589], ["Si", 0.6667, 0.1667, 0.4589], ["Si", 0.8333, 0.5, 0.4589], ["Si", 0.0, 0.8333, 0.4589], ["Si", 0.0, 0.3333, 0.4589], ["C", 1.0, 0.5, 0.4445], ["C", 0.1667, 0.8333, 0.4445], ["C", 0.0, 0.0, 0.4445], ["C", 0.1667, 0.3333, 0.4445], ["C", 0.3333, 0.6667, 0.4445], ["C", 0.3333, 0.1667, 0.4445], ["C", 0.5, 0.5, 0.4445], ["C", 0.6667, 0.8333, 0.4445], ["C", 0.5, 1.0, 0.4445], ["C", 0.6667, 0.3333, 0.4445], ["C", 0.8333, 0.6667, 0.4445], ["C", 0.8333, 0.1667, 0.4445], ["Si", 1.0, 0.5, 0.4007], ["Si", 0.1667, 0.8333, 0.4007], ["Si", 0.0, 0.0, 0.4007], ["Si", 0.1667, 0.3333, 0.4007], ["Si", 0.3333, 0.6667, 0.4007], ["Si", 0.3333, 0.1667, 0.4007], ["Si", 0.5, 0.5, 0.4007], ["Si", 0.6667, 0.8333, 0.4007], ["Si", 0.5, 1.0, 0.4007], ["Si", 0.6667, 0.3333, 0.4007], ["Si", 0.8333, 0.6667, 0.4007], ["Si", 0.8333, 0.1667, 0.4007], ["C", 0.1667, 0.6667, 0.3861], ["C", 0.3333, 0.0, 0.3861], ["C", 0.1667, 0.1667, 0.3861], ["C", 0.3333, 0.5, 0.3861], ["C", 0.5, 0.8333, 0.3861], ["C", 0.5, 0.3333, 0.3861], ["C", 0.6667, 0.6667, 0.3861], ["C", 0.8333, 0.0, 0.3861], ["C", 0.6667, 0.1667, 0.3861], ["C", 0.8333, 0.5, 0.3861], ["C", 0.0, 0.8333, 0.3861], ["C", 0.0, 0.3333, 0.3861], ["H", 0.1667, 0.6667, 0.3614], ["H", 0.3333, 0.0, 0.3614], ["H", 0.1667, 0.1667, 0.3614], ["H", 0.3333, 0.5, 0.3614], ["H", 0.5, 0.8333, 0.3614], ["H", 0.5, 0.3333, 0.3614], ["H", 0.6667, 0.6667, 0.3614], ["H", 0.8333, 0.0, 0.3614], ["H", 0.6667, 0.1667, 0.3614], ["H", 0.8333, 0.5, 0.3614], ["H", 0.0, 0.8333, 0.3614], ["H", 0.0, 0.3333, 0.3614], ["Si", 0.994, 0.4993, 0.9992], ["Si", 0.163, 0.8324, 0.0], ["Si", 0.9946, 0.9979, 0.9988], ["Si", 0.1618, 0.3333, 1.0], ["Si", 0.3299, 0.6641, 0.9999], ["Si", 0.3299, 0.1671, 0.9995], ["Si", 0.4952, 0.4996, 0.9994], ["Si", 0.6614, 0.8321, 0.9995], ["Si", 0.4968, 0.9985, 0.9997], ["Si", 0.6614, 0.3324, 0.9999], ["Si", 0.8289, 0.6665, 0.001], ["Si", 0.8271, 0.1663, 0.9995], ["C", 0.1629, 0.6652, 0.0138], ["C", 0.3306, 0.9999, 0.0138], ["C", 0.1622, 0.1656, 0.0135], ["C", 0.3287, 0.4983, 0.0149], ["C", 0.4959, 0.832, 0.0143], ["C", 0.4962, 0.333, 0.0142], ["C", 0.6624, 0.6668, 0.0145], ["C", 0.8287, 0.9995, 0.0138], ["C", 0.6618, 0.1659, 0.0145], ["C", 0.8287, 0.4992, 0.0145], ["C", 0.9973, 0.8333, 0.0145], ["C", 0.9951, 0.3327, 0.0142], ["Si", 0.166, 0.6662, 0.0578], ["Si", 0.333, 0.0001, 0.0579], ["Si", 0.1659, 0.1665, 0.0577], ["Si", 0.3326, 0.4997, 0.0582], ["Si", 0.4995, 0.8331, 0.058], ["Si", 0.4994, 0.3333, 0.058], ["Si", 0.6658, 0.6668, 0.0581], ["Si", 0.8326, 0.9999, 0.0577], ["Si", 0.6659, 0.1665, 0.0581], ["Si", 0.8326, 0.4997, 0.0581], ["Si", 0.9996, 0.8335, 0.0581], ["Si", 0.9992, 0.3333, 0.0579], ["C", 0.1667, 0.5, 0.0726], ["C", 0.3333, 0.8333, 0.0726], ["C", 0.1667, 1.0, 0.0726], ["C", 0.3333, 0.3333, 0.0726], ["C", 0.5, 0.6667, 0.0726], ["C", 0.5, 0.1667, 0.0726], ["C", 0.6667, 0.5, 0.0726], ["C", 0.8333, 0.8333, 0.0726], ["C", 0.6667, 1.0, 0.0726], ["C", 0.8333, 0.3333, 0.0726], ["C", 0.0, 0.6667, 0.0726], ["C", 0.0, 0.1667, 0.0726], ["Si", 0.1667, 0.5, 0.1164], ["Si", 0.3333, 0.8333, 0.1164], ["Si", 0.1667, 1.0, 0.1164], ["Si", 0.3333, 0.3333, 0.1164], ["Si", 0.5, 0.6667, 0.1164], ["Si", 0.5, 0.1667, 0.1164], ["Si", 0.6667, 0.5, 0.1164], ["Si", 0.8333, 0.8333, 0.1164], ["Si", 0.6667, 1.0, 0.1164], ["Si", 0.8333, 0.3333, 0.1164], ["Si", 0.0, 0.6667, 0.1164], ["Si", 0.0, 0.1667, 0.1164], ["C", 0.1667, 0.6667, 0.131], ["C", 0.3333, 0.0, 0.131], ["C", 0.1667, 0.1667, 0.131], ["C", 0.3333, 0.5, 0.131], ["C", 0.5, 0.8333, 0.131], ["C", 0.5, 0.3333, 0.131], ["C", 0.6667, 0.6667, 0.131], ["C", 0.8333, 0.0, 0.131], ["C", 0.6667, 0.1667, 0.131], ["C", 0.8333, 0.5, 0.131], ["C", 0.0, 0.8333, 0.131], ["C", 0.0, 0.3333, 0.131], ["Si", 0.1667, 0.6667, 0.1746], ["Si", 0.3333, 0.0, 0.1746], ["Si", 0.1667, 0.1667, 0.1746], ["Si", 0.3333, 0.5, 0.1746], ["Si", 0.5, 0.8333, 0.1746], ["Si", 0.5, 0.3333, 0.1746], ["Si", 0.6667, 0.6667, 0.1746], ["Si", 0.8333, 0.0, 0.1746], ["Si", 0.6667, 0.1667, 0.1746], ["Si", 0.8333, 0.5, 0.1746], ["Si", 0.0, 0.8333, 0.1746], ["Si", 0.0, 0.3333, 0.1746], ["C", 1.0, 0.5, 0.189], ["C", 0.1667, 0.8333, 0.189], ["C", 0.0, 0.0, 0.189], ["C", 0.1667, 0.3333, 0.189], ["C", 0.3333, 0.6667, 0.189], ["C", 0.3333, 0.1667, 0.189], ["C", 0.5, 0.5, 0.189], ["C", 0.6667, 0.8333, 0.189], ["C", 0.5, 1.0, 0.189], ["C", 0.6667, 0.3333, 0.189], ["C", 0.8333, 0.6667, 0.189], ["C", 0.8333, 0.1667, 0.189], ["Si", 1.0, 0.5, 0.2328], ["Si", 0.1667, 0.8333, 0.2328], ["Si", 0.0, 0.0, 0.2328], ["Si", 0.1667, 0.3333, 0.2328], ["Si", 0.3333, 0.6667, 0.2328], ["Si", 0.3333, 0.1667, 0.2328], ["Si", 0.5, 0.5, 0.2328], ["Si", 0.6667, 0.8333, 0.2328], ["Si", 0.5, 1.0, 0.2328], ["Si", 0.6667, 0.3333, 0.2328], ["Si", 0.8333, 0.6667, 0.2328], ["Si", 0.8333, 0.1667, 0.2328], ["C", 0.1667, 0.6667, 0.2474], ["C", 0.3333, 0.0, 0.2474], ["C", 0.1667, 0.1667, 0.2474], ["C", 0.3333, 0.5, 0.2474], ["C", 0.5, 0.8333, 0.2474], ["C", 0.5, 0.3333, 0.2474], ["C", 0.6667, 0.6667, 0.2474], ["C", 0.8333, 0.0, 0.2474], ["C", 0.6667, 0.1667, 0.2474], ["C", 0.8333, 0.5, 0.2474], ["C", 0.0, 0.8333, 0.2474], ["C", 0.0, 0.3333, 0.2474], ["H", 0.1667, 0.6667, 0.2721], ["H", 0.3333, 0.0, 0.2721], ["H", 0.1667, 0.1667, 0.2721], ["H", 0.3333, 0.5, 0.2721], ["H", 0.5, 0.8333, 0.2721], ["H", 0.5, 0.3333, 0.2721], ["H", 0.6667, 0.6667, 0.2721], ["H", 0.8333, 0.0, 0.2721], ["H", 0.6667, 0.1667, 0.2721], ["H", 0.8333, 0.5, 0.2721], ["H", 0.0, 0.8333, 0.2721], ["H", 0.0, 0.3333, 0.2721], ["O", 0.7515, 0.8873, 0.7288], ["O", 0.657, 0.829, 0.9608], ["Sc", 0.2105, 0.4545, 0.8123], ["Ti", 0.2835, 0.6394, 0.8744], ["Sc", 0.8857, 0.0455, 0.7023], ["O", 0.5945, 0.0974, 0.735], ["Ti", 0.9401, 0.1328, 0.814], ["O", 0.9798, 0.9832, 0.9614], ["Ti", 0.7761, 0.0167, 0.8807], ["Sc", 0.825, 0.8312, 0.937], ["Sc", 0.3308, 0.4863, 0.9347], ["Ti", 0.7272, 0.4727, 0.7536], ["O", 0.3916, 0.5961, 0.8443], ["O", 0.3789, 0.8457, 0.7446], ["O", 0.085, 0.2709, 0.8383], ["O", 0.4952, 0.6522, 0.7277], ["O", 0.1639, 0.7757, 0.793], ["Sc", 0.5834, 0.8699, 0.7512], ["O", 0.3268, 0.3838, 0.7356], ["O", 0.4903, 0.1855, 0.7915], ["O", 0.3015, 0.8068, 0.9047], ["O", 0.1564, 0.3411, 0.9617], ["O", 0.6223, 0.5422, 0.7778], ["O", 0.8079, 0.1474, 0.7856], ["Ti", 0.3841, 0.0004, 0.8676], ["O", 0.176, 0.3651, 0.673], ["O", 0.0659, 0.2588, 0.7794], ["O", 0.8213, 0.8858, 0.8936], ["O", 0.0114, 0.0038, 0.6716], ["O", 0.7873, 0.3782, 0.785], ["O", 0.6308, 0.9942, 0.9066], ["O", 0.6605, 0.3312, 0.9617], ["O", 0.8533, 0.472, 0.8517], ["O", 0.6537, 0.3234, 0.672], ["Sc", 0.807, 0.5045, 0.9341], ["O", 0.0071, 0.7564, 0.8467], ["O", 0.9203, 0.2276, 0.7285], ["Sc", 0.9661, 0.3536, 0.8685], ["O", 0.3604, 0.3506, 0.9053], ["O", 0.8612, 0.184, 0.671], ["O", 0.1625, 0.8317, 0.9621], ["O", 0.911, 0.474, 0.7302], ["O", 0.7053, 0.6445, 0.8435], ["O", 0.5021, 0.5275, 0.6733], ["Sc", 0.9911, 0.5918, 0.8139], ["O", 0.3417, 0.6631, 0.6714], ["Ti", 0.331, 0.1769, 0.92], ["Ti", 0.4376, 0.033, 0.7583], ["O", 0.3282, 0.1685, 0.9615], ["O", 0.9799, 0.4939, 0.9614], ["Ti", 0.9488, 0.6397, 0.7032], ["O", 0.9694, 0.6833, 0.9079], ["O", 0.4668, 0.349, 0.8456], ["O", 0.3602, 0.822, 0.8497], ["O", 0.8922, 0.6973, 0.791], ["O", 0.8244, 0.3459, 0.9109], ["O", 0.9318, 0.1831, 0.898], ["Sc", 0.0024, 0.3777, 0.6961], ["O", 0.3445, 0.6155, 0.7815], ["O", 0.5038, 0.9953, 0.9616], ["Ti", 0.1888, 0.2136, 0.7572], ["O", 0.1493, 0.8336, 0.6704], ["Ti", 0.5209, 0.1806, 0.6987], ["Sc", 0.678, 0.6998, 0.7], ["O", 0.7956, 0.6343, 0.7264], ["Ti", 0.7552, 0.7307, 0.8056], ["Sc", 0.65, 0.1682, 0.9319], ["Ti", 0.3319, 0.5289, 0.6996], ["Sc", 0.0954, 0.9031, 0.8111], ["Ti", 0.1488, 0.8218, 0.9209], ["O", 0.9889, 0.5261, 0.6702], ["O", 0.3448, 0.1609, 0.6734], ["Sc", 0.5166, 0.5166, 0.8731], ["O", 0.0888, 0.7758, 0.7261], ["O", 0.441, 0.6506, 0.9025], ["Sc", 0.1698, 0.9876, 0.7004], ["O", 0.3391, 0.3688, 0.7942], ["O", 0.5279, 0.9607, 0.794], ["O", 0.3479, 0.0866, 0.7288], ["O", 0.0636, 0.4898, 0.7842], ["O", 0.188, 0.9955, 0.9051], ["O", 0.6942, 0.5497, 0.8998], ["O", 0.6439, 0.8856, 0.8464], ["Ti", 0.8486, 0.625, 0.8687], ["O", 0.5471, 0.1118, 0.8513], ["O", 0.5091, 0.0329, 0.673], ["Ti", 0.9175, 0.3223, 0.7637], ["Ti", 0.373, 0.2241, 0.8159], ["O", 0.0786, 0.0859, 0.728], ["Sc", 0.6629, 0.1755, 0.8119], ["Ti", 0.4982, 0.8076, 0.8218], ["O", 0.1264, 0.5436, 0.845], ["Ti", 0.4452, 0.5293, 0.7658], ["O", 0.8358, 0.6763, 0.671], ["O", 0.8192, 0.1622, 0.8436], ["O", 0.6132, 0.7688, 0.789], ["O", 0.9103, 0.9451, 0.8134], ["O", 0.3379, 0.6629, 0.9619], ["O", 0.1491, 0.4796, 0.9018], ["Sc", 0.987, 0.3284, 0.935], ["O", 0.1848, 0.5269, 0.7209], ["O", 0.2731, 0.0451, 0.8408], ["O", 0.469, 0.1404, 0.9061], ["O", 0.4841, 0.4984, 0.9623], ["Sc", 0.4836, 0.8242, 0.9333], ["O", 0.5954, 0.3438, 0.7303], ["O", 0.8205, 0.1748, 0.9616], ["Sc", 0.1883, 0.6787, 0.7549], ["O", 0.8239, 0.6672, 0.963], ["O", 0.2031, 0.0946, 0.7863], ["O", 0.7002, 0.858, 0.671]]}, "structure_after_r2scan": {"lattice_angstrom": [[9.228, 5.328, 0.0], [-9.228, 5.328, 0.0], [0.0, 0.0, 43.259]], "sites_fractional": [["Si", 0.0013, 0.5075, 0.6323], ["Si", 0.1683, 0.8353, 0.6328], ["Si", 0.0045, 0.0014, 0.6336], ["Si", 0.1722, 0.3402, 0.634], ["Si", 0.3384, 0.6694, 0.634], ["Si", 0.3379, 0.169, 0.634], ["Si", 0.5033, 0.5054, 0.6343], ["Si", 0.6752, 0.8403, 0.6339], ["Si", 0.5049, 0.0066, 0.6347], ["Si", 0.6682, 0.3356, 0.6331], ["Si", 0.8372, 0.6713, 0.6327], ["Si", 0.8402, 0.1709, 0.6335], ["C", 0.1714, 0.6699, 0.6191], ["C", 0.3369, 0.0028, 0.6192], ["C", 0.171, 0.1712, 0.6204], ["C", 0.3373, 0.5033, 0.6188], ["C", 0.5048, 0.8385, 0.6207], ["C", 0.5018, 0.3372, 0.6196], ["C", 0.6696, 0.6703, 0.6192], ["C", 0.8396, 0.0049, 0.6188], ["C", 0.6719, 0.1701, 0.6193], ["C", 0.8337, 0.5029, 0.6186], ["C", 0.0025, 0.8359, 0.6181], ["C", 0.0048, 0.3399, 0.6195], ["Si", 0.1677, 0.667, 0.5754], ["Si", 0.334, 0.0004, 0.5755], ["Si", 0.1676, 0.1675, 0.5758], ["Si", 0.3339, 0.5003, 0.5754], ["Si", 0.5007, 0.8344, 0.576], ["Si", 0.4999, 0.334, 0.5756], ["Si", 0.6669, 0.6671, 0.5755], ["Si", 0.8343, 0.0006, 0.5754], ["Si", 0.6675, 0.1669, 0.5756], ["Si", 0.8329, 0.5002, 0.5751], ["Si", 0.0, 0.8337, 0.575], ["Si", 0.0009, 0.3345, 0.5755], ["C", 0.1667, 0.5, 0.5609], ["C", 0.3333, 0.8333, 0.5609], ["C", 0.1667, 1.0, 0.5609], ["C", 0.3333, 0.3333, 0.5609], ["C", 0.5, 0.6667, 0.5609], ["C", 0.5, 0.1667, 0.5609], ["C", 0.6667, 0.5, 0.5609], ["C", 0.8333, 0.8333, 0.5609], ["C", 0.6667, 1.0, 0.5609], ["C", 0.8333, 0.3333, 0.5609], ["C", 0.0, 0.6667, 0.5609], ["C", 0.0, 0.1667, 0.5609], ["Si", 0.1667, 0.5, 0.5171], ["Si", 0.3333, 0.8333, 0.5171], ["Si", 0.1667, 1.0, 0.5171], ["Si", 0.3333, 0.3333, 0.5171], ["Si", 0.5, 0.6667, 0.5171], ["Si", 0.5, 0.1667, 0.5171], ["Si", 0.6667, 0.5, 0.5171], ["Si", 0.8333, 0.8333, 0.5171], ["Si", 0.6667, 1.0, 0.5171], ["Si", 0.8333, 0.3333, 0.5171], ["Si", 0.0, 0.6667, 0.5171], ["Si", 0.0, 0.1667, 0.5171], ["C", 0.1667, 0.6667, 0.5025], ["C", 0.3333, 0.0, 0.5025], ["C", 0.1667, 0.1667, 0.5025], ["C", 0.3333, 0.5, 0.5025], ["C", 0.5, 0.8333, 0.5025], ["C", 0.5, 0.3333, 0.5025], ["C", 0.6667, 0.6667, 0.5025], ["C", 0.8333, 0.0, 0.5025], ["C", 0.6667, 0.1667, 0.5025], ["C", 0.8333, 0.5, 0.5025], ["C", 0.0, 0.8333, 0.5025], ["C", 0.0, 0.3333, 0.5025], ["Si", 0.1667, 0.6667, 0.4589], ["Si", 0.3333, 0.0, 0.4589], ["Si", 0.1667, 0.1667, 0.4589], ["Si", 0.3333, 0.5, 0.4589], ["Si", 0.5, 0.8333, 0.4589], ["Si", 0.5, 0.3333, 0.4589], ["Si", 0.6667, 0.6667, 0.4589], ["Si", 0.8333, 0.0, 0.4589], ["Si", 0.6667, 0.1667, 0.4589], ["Si", 0.8333, 0.5, 0.4589], ["Si", 0.0, 0.8333, 0.4589], ["Si", 0.0, 0.3333, 0.4589], ["C", 1.0, 0.5, 0.4445], ["C", 0.1667, 0.8333, 0.4445], ["C", 0.0, 0.0, 0.4445], ["C", 0.1667, 0.3333, 0.4445], ["C", 0.3333, 0.6667, 0.4445], ["C", 0.3333, 0.1667, 0.4445], ["C", 0.5, 0.5, 0.4445], ["C", 0.6667, 0.8333, 0.4445], ["C", 0.5, 1.0, 0.4445], ["C", 0.6667, 0.3333, 0.4445], ["C", 0.8333, 0.6667, 0.4445], ["C", 0.8333, 0.1667, 0.4445], ["Si", 1.0, 0.5, 0.4007], ["Si", 0.1667, 0.8333, 0.4007], ["Si", 0.0, 0.0, 0.4007], ["Si", 0.1667, 0.3333, 0.4007], ["Si", 0.3333, 0.6667, 0.4007], ["Si", 0.3333, 0.1667, 0.4007], ["Si", 0.5, 0.5, 0.4007], ["Si", 0.6667, 0.8333, 0.4007], ["Si", 0.5, 1.0, 0.4007], ["Si", 0.6667, 0.3333, 0.4007], ["Si", 0.8333, 0.6667, 0.4007], ["Si", 0.8333, 0.1667, 0.4007], ["C", 0.1667, 0.6667, 0.3861], ["C", 0.3333, 0.0, 0.3861], ["C", 0.1667, 0.1667, 0.3861], ["C", 0.3333, 0.5, 0.3861], ["C", 0.5, 0.8333, 0.3861], ["C", 0.5, 0.3333, 0.3861], ["C", 0.6667, 0.6667, 0.3861], ["C", 0.8333, 0.0, 0.3861], ["C", 0.6667, 0.1667, 0.3861], ["C", 0.8333, 0.5, 0.3861], ["C", 0.0, 0.8333, 0.3861], ["C", 0.0, 0.3333, 0.3861], ["H", 0.1667, 0.6667, 0.3614], ["H", 0.3333, 0.0, 0.3614], ["H", 0.1667, 0.1667, 0.3614], ["H", 0.3333, 0.5, 0.3614], ["H", 0.5, 0.8333, 0.3614], ["H", 0.5, 0.3333, 0.3614], ["H", 0.6667, 0.6667, 0.3614], ["H", 0.8333, 0.0, 0.3614], ["H", 0.6667, 0.1667, 0.3614], ["H", 0.8333, 0.5, 0.3614], ["H", 0.0, 0.8333, 0.3614], ["H", 0.0, 0.3333, 0.3614], ["Si", 0.9943, 0.4949, 0.9993], ["Si", 0.1624, 0.8281, 0.0001], ["Si", 0.9954, 0.9958, 0.9995], ["Si", 0.1619, 0.3292, 0.0005], ["Si", 0.3291, 0.6594, 0.0], ["Si", 0.3297, 0.163, 0.9996], ["Si", 0.4959, 0.4958, 0.9997], ["Si", 0.6615, 0.8286, 1.0], ["Si", 0.4962, 0.9939, 0.9997], ["Si", 0.6604, 0.3272, 0.9999], ["Si", 0.8292, 0.663, 0.0008], ["Si", 0.8265, 0.1616, 1.0], ["C", 0.1627, 0.6615, 0.0138], ["C", 0.3301, 0.9961, 0.0136], ["C", 0.1631, 0.1627, 0.0138], ["C", 0.3291, 0.4949, 0.0149], ["C", 0.4955, 0.8281, 0.0144], ["C", 0.4961, 0.3292, 0.0142], ["C", 0.6631, 0.6635, 0.0145], ["C", 0.8288, 0.9963, 0.0141], ["C", 0.6612, 0.1619, 0.0145], ["C", 0.8285, 0.4956, 0.0141], ["C", 0.9972, 0.83, 0.0145], ["C", 0.995, 0.329, 0.0143], ["Si", 0.1658, 0.6654, 0.0578], ["Si", 0.3329, 0.9994, 0.0578], ["Si", 0.1661, 0.166, 0.0579], ["Si", 0.3326, 0.4991, 0.0582], ["Si", 0.4993, 0.8324, 0.0581], ["Si", 0.4993, 0.3326, 0.0579], ["Si", 0.6659, 0.6662, 0.0581], ["Si", 0.8324, 0.9993, 0.0579], ["Si", 0.6656, 0.1657, 0.0581], ["Si", 0.8324, 0.4991, 0.058], ["Si", 0.9996, 0.8328, 0.0581], ["Si", 0.9991, 0.3327, 0.058], ["C", 0.1667, 0.5, 0.0726], ["C", 0.3333, 0.8333, 0.0726], ["C", 0.1667, 1.0, 0.0726], ["C", 0.3333, 0.3333, 0.0726], ["C", 0.5, 0.6667, 0.0726], ["C", 0.5, 0.1667, 0.0726], ["C", 0.6667, 0.5, 0.0726], ["C", 0.8333, 0.8333, 0.0726], ["C", 0.6667, 1.0, 0.0726], ["C", 0.8333, 0.3333, 0.0726], ["C", 0.0, 0.6667, 0.0726], ["C", 0.0, 0.1667, 0.0726], ["Si", 0.1667, 0.5, 0.1164], ["Si", 0.3333, 0.8333, 0.1164], ["Si", 0.1667, 1.0, 0.1164], ["Si", 0.3333, 0.3333, 0.1164], ["Si", 0.5, 0.6667, 0.1164], ["Si", 0.5, 0.1667, 0.1164], ["Si", 0.6667, 0.5, 0.1164], ["Si", 0.8333, 0.8333, 0.1164], ["Si", 0.6667, 1.0, 0.1164], ["Si", 0.8333, 0.3333, 0.1164], ["Si", 0.0, 0.6667, 0.1164], ["Si", 0.0, 0.1667, 0.1164], ["C", 0.1667, 0.6667, 0.131], ["C", 0.3333, 0.0, 0.131], ["C", 0.1667, 0.1667, 0.131], ["C", 0.3333, 0.5, 0.131], ["C", 0.5, 0.8333, 0.131], ["C", 0.5, 0.3333, 0.131], ["C", 0.6667, 0.6667, 0.131], ["C", 0.8333, 0.0, 0.131], ["C", 0.6667, 0.1667, 0.131], ["C", 0.8333, 0.5, 0.131], ["C", 0.0, 0.8333, 0.131], ["C", 0.0, 0.3333, 0.131], ["Si", 0.1667, 0.6667, 0.1746], ["Si", 0.3333, 0.0, 0.1746], ["Si", 0.1667, 0.1667, 0.1746], ["Si", 0.3333, 0.5, 0.1746], ["Si", 0.5, 0.8333, 0.1746], ["Si", 0.5, 0.3333, 0.1746], ["Si", 0.6667, 0.6667, 0.1746], ["Si", 0.8333, 0.0, 0.1746], ["Si", 0.6667, 0.1667, 0.1746], ["Si", 0.8333, 0.5, 0.1746], ["Si", 0.0, 0.8333, 0.1746], ["Si", 0.0, 0.3333, 0.1746], ["C", 1.0, 0.5, 0.189], ["C", 0.1667, 0.8333, 0.189], ["C", 0.0, 0.0, 0.189], ["C", 0.1667, 0.3333, 0.189], ["C", 0.3333, 0.6667, 0.189], ["C", 0.3333, 0.1667, 0.189], ["C", 0.5, 0.5, 0.189], ["C", 0.6667, 0.8333, 0.189], ["C", 0.5, 1.0, 0.189], ["C", 0.6667, 0.3333, 0.189], ["C", 0.8333, 0.6667, 0.189], ["C", 0.8333, 0.1667, 0.189], ["Si", 1.0, 0.5, 0.2328], ["Si", 0.1667, 0.8333, 0.2328], ["Si", 0.0, 0.0, 0.2328], ["Si", 0.1667, 0.3333, 0.2328], ["Si", 0.3333, 0.6667, 0.2328], ["Si", 0.3333, 0.1667, 0.2328], ["Si", 0.5, 0.5, 0.2328], ["Si", 0.6667, 0.8333, 0.2328], ["Si", 0.5, 1.0, 0.2328], ["Si", 0.6667, 0.3333, 0.2328], ["Si", 0.8333, 0.6667, 0.2328], ["Si", 0.8333, 0.1667, 0.2328], ["C", 0.1667, 0.6667, 0.2474], ["C", 0.3333, 0.0, 0.2474], ["C", 0.1667, 0.1667, 0.2474], ["C", 0.3333, 0.5, 0.2474], ["C", 0.5, 0.8333, 0.2474], ["C", 0.5, 0.3333, 0.2474], ["C", 0.6667, 0.6667, 0.2474], ["C", 0.8333, 0.0, 0.2474], ["C", 0.6667, 0.1667, 0.2474], ["C", 0.8333, 0.5, 0.2474], ["C", 0.0, 0.8333, 0.2474], ["C", 0.0, 0.3333, 0.2474], ["H", 0.1667, 0.6667, 0.2721], ["H", 0.3333, 0.0, 0.2721], ["H", 0.1667, 0.1667, 0.2721], ["H", 0.3333, 0.5, 0.2721], ["H", 0.5, 0.8333, 0.2721], ["H", 0.5, 0.3333, 0.2721], ["H", 0.6667, 0.6667, 0.2721], ["H", 0.8333, 0.0, 0.2721], ["H", 0.6667, 0.1667, 0.2721], ["H", 0.8333, 0.5, 0.2721], ["H", 0.0, 0.8333, 0.2721], ["H", 0.0, 0.3333, 0.2721], ["O", 0.7555, 0.867, 0.7286], ["O", 0.658, 0.8246, 0.9613], ["Sc", 0.2168, 0.4261, 0.8131], ["Ti", 0.2866, 0.6151, 0.8752], ["Sc", 0.8811, 0.0302, 0.7018], ["O", 0.6077, 0.0513, 0.7405], ["Ti", 0.9482, 0.0987, 0.8149], ["O", 0.9837, 0.9854, 0.962], ["Ti", 0.77, 0.9936, 0.8808], ["Sc", 0.8295, 0.8317, 0.9388], ["Sc", 0.3322, 0.4716, 0.9355], ["Ti", 0.7375, 0.4471, 0.7542], ["O", 0.3913, 0.5612, 0.8463], ["O", 0.3717, 0.8147, 0.7454], ["O", 0.0917, 0.2388, 0.8388], ["O", 0.497, 0.6311, 0.7281], ["O", 0.1619, 0.7467, 0.7934], ["Sc", 0.5832, 0.8409, 0.7522], ["O", 0.3306, 0.3611, 0.7359], ["O", 0.4955, 0.1529, 0.7917], ["O", 0.3002, 0.7934, 0.9043], ["O", 0.1567, 0.3331, 0.9622], ["O", 0.6194, 0.502, 0.777], ["O", 0.8175, 0.1105, 0.7863], ["Ti", 0.3991, 0.9758, 0.8682], ["O", 0.1783, 0.3591, 0.6726], ["O", 0.0727, 0.2312, 0.7803], ["O", 0.8153, 0.8656, 0.8948], ["O", 0.0132, 0.9988, 0.6716], ["O", 0.7918, 0.3393, 0.7845], ["O", 0.6241, 0.9785, 0.9059], ["O", 0.659, 0.3207, 0.9616], ["O", 0.8551, 0.4385, 0.8513], ["O", 0.6524, 0.3255, 0.6709], ["Sc", 0.8096, 0.4925, 0.9351], ["O", 0.0003, 0.7219, 0.8451], ["O", 0.9268, 0.2141, 0.7284], ["Sc", 0.9681, 0.3264, 0.8686], ["O", 0.3574, 0.3312, 0.9053], ["O", 0.8621, 0.178, 0.6712], ["O", 0.1597, 0.8202, 0.9621], ["O", 0.9282, 0.4731, 0.7308], ["O", 0.7059, 0.6099, 0.8426], ["O", 0.502, 0.5187, 0.6726], ["Sc", 0.995, 0.5602, 0.8143], ["O", 0.3442, 0.6568, 0.6718], ["Ti", 0.3229, 0.1549, 0.9199], ["Ti", 0.4432, 0.0054, 0.757], ["O", 0.3285, 0.1611, 0.9614], ["O", 0.9807, 0.4847, 0.9613], ["Ti", 0.9438, 0.6255, 0.703], ["O", 0.9707, 0.6596, 0.9066], ["O", 0.4703, 0.3183, 0.8461], ["O", 0.3679, 0.7935, 0.85], ["O", 0.8826, 0.6403, 0.788], ["O", 0.8243, 0.332, 0.9115], ["O", 0.9246, 0.1619, 0.899], ["Sc", 0.0063, 0.3685, 0.6966], ["O", 0.3615, 0.5935, 0.7851], ["O", 0.5028, 0.9864, 0.9616], ["Ti", 0.1976, 0.1904, 0.7578], ["O", 0.1555, 0.83, 0.6699], ["Ti", 0.5143, 0.1787, 0.6955], ["Sc", 0.6791, 0.6867, 0.6996], ["O", 0.7828, 0.6012, 0.7253], ["Ti", 0.765, 0.6971, 0.805], ["Sc", 0.6485, 0.1559, 0.9321], ["Ti", 0.3363, 0.5201, 0.6987], ["Sc", 0.1092, 0.8801, 0.8132], ["Ti", 0.1452, 0.8038, 0.9209], ["O", 0.9891, 0.516, 0.6706], ["O", 0.3462, 0.1602, 0.6727], ["Sc", 0.515, 0.4853, 0.8733], ["O", 0.0844, 0.7651, 0.7256], ["O", 0.4395, 0.6356, 0.9035], ["Sc", 0.1712, 0.9759, 0.7003], ["O", 0.3452, 0.3399, 0.7943], ["O", 0.5273, 0.9214, 0.7954], ["O", 0.3568, 0.0658, 0.727], ["O", 0.0728, 0.4642, 0.7837], ["O", 0.1697, 0.9751, 0.9074], ["O", 0.6928, 0.5188, 0.8988], ["O", 0.6473, 0.8559, 0.8465], ["Ti", 0.8457, 0.5883, 0.8685], ["O", 0.5611, 0.0885, 0.8516], ["O", 0.5122, 0.0312, 0.6727], ["Ti", 0.9256, 0.29, 0.7656], ["Ti", 0.3811, 0.196, 0.8158], ["O", 0.0815, 0.0685, 0.7287], ["Sc", 0.6664, 0.1355, 0.8109], ["Ti", 0.5015, 0.7696, 0.8218], ["O", 0.1295, 0.5136, 0.8447], ["Ti", 0.4509, 0.5031, 0.766], ["O", 0.8386, 0.672, 0.6709], ["O", 0.8264, 0.1327, 0.8433], ["O", 0.6273, 0.7389, 0.7889], ["O", 0.9205, 0.9098, 0.8131], ["O", 0.3358, 0.6527, 0.962], ["O", 0.1491, 0.4584, 0.9021], ["Sc", 0.9857, 0.315, 0.9356], ["O", 0.1908, 0.5113, 0.7215], ["O", 0.2835, 0.0162, 0.8419], ["O", 0.4593, 0.1148, 0.9058], ["O", 0.4886, 0.4936, 0.9625], ["Sc", 0.482, 0.8118, 0.9341], ["O", 0.612, 0.3059, 0.7309], ["O", 0.8181, 0.1648, 0.9619], ["Sc", 0.1718, 0.6559, 0.753], ["O", 0.8266, 0.6633, 0.9625], ["O", 0.2108, 0.0676, 0.7869], ["O", 0.6999, 0.8505, 0.6713]]}, "definitions": "The barrier for holes is the channel's valence edge less the insulator's, and that for electrons is the insulator's conduction edge less the channel's. By our own rule, the glass's valence edge passes over one filled level for every 20 anions, which in oxides usually puts it 0.2 to 0.7 eV under the highest, and with nitrogen can put it further. Its conduction edge passes over up to as many empty levels that are spread over fewer than ten atoms.", "run_times": ["r²SCAN and HSE06 on the channel's crystal (8 atoms): 8 s on 16 vCPUs (Intel Xeon).", "melt, quench and vibrations of the glass with PET-MAD, 6 runs (110 atoms): 2,311 to 3,301 s each on 4 vCPUs (AMD EPYC).", "r²SCAN relaxation of the glass in the DFT code, 6 runs (110 atoms): 186 to 826 s each on 16 vCPUs (AMD EPYC, Intel Xeon).", "levels of the glass in the DFT code, once with HSE06 and twice with dielectric-dependent PBE0, 6 runs (110 atoms): 238 to 871 s each on 16 vCPUs (AMD EPYC, Intel Xeon).", "melt and quench of the insulator on the channel with PET-MAD, 10 runs (279 atoms): 849 to 1,661 s each on 16 vCPUs (AMD EPYC, Intel Xeon).", "r²SCAN relaxation of the stack in the DFT code, 10 runs (375 atoms): 186 to 400 s each on 16 vCPUs (AMD EPYC, Intel Xeon)."]}